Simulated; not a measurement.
{"subject": "A step of wet etching: the Si–Ge bond of Si(GeH₃)₂(OH)–GeH₃, attacked in water by HF₂⁻, with 3 further water molecules", "context": "The cluster is a free molecule that stands for one site of SiGe, with no lattice to hold it. The etchant is met in buffered and dilute HF. Clusters and etchants are crossed systematically, so this needn't be a workable etch, and one step's rate isn't a film's etch rate.", "cluster_smiles": "O[Si:1]([GeH3])([GeH3])[GeH3:2]", "etchant_smiles": "[F-:3].F", "numbered_atoms": "1 is the centre, 2 leaves it, and 3 or an atom like it attacks. Protons on N, O, S and halogens are free to move, so the names are of the starting forms.", "total_charge": -1, "method": {"search": "A learned potential (OrbMol-v2), with a correction for the solvent that we fitted to DFT, searched at random for the complexes, intermediates and saddles, with protons passing directly or by way of the other molecules. It kept only paths on which the named etchant breaks the named bond, though a water may bind the centre too, and which leave the cluster's other bonds whole. So an attack by another of the molecules, on another bond or on a capping group may be faster. Most of that search ran on a quicker network that we taught to copy the potential, which then refined the lowest. All structures are closed shells, so no path by way of radicals, or of the solid's own electrons and holes, was searched.", "structures_and_vibrations": "B3LYP-D4 in PySCF, in a C-PCM continuum of water with SMD's radii (but at least 2 Å for metals), then converged the lowest candidates, followed each saddle downhill to both its ends by relaxations in short steps, and gave the vibrations, by differences of its forces. Its basis is def2-SVP on H to F, and def2-TZVP on heavier atoms without the main groups' f functions, with diffuse functions on N, chalcogens and halogens. Every structure, vibration and energy here is from DFT or beyond. ", "energies": "Final energies are single points by PySCF, in the def2-TZVPD basis with density fitting, in SMD's continuum of water at 25 °C, with SMD18's radii for Br and I and at least 2 Å for each metal. Elements past Kr have def2's scalar-relativistic core potentials, and there is no other relativity, no spin–orbit coupling and no counterpoise correction. The second continuum is C-PCM, with 1.2 times the van der Waals radii (1.32 Å for H, and at least 2.4 Å for metals) and no surface tensions. The values in a vacuum are on the same structures. There most ions with two or more negative charges don't bind their last electrons, which only the basis holds in. CCSD(T) is a composite estimate of its basis limit in a vacuum, with ωB97M-V's solvation energy added: Hartree–Fock in quadruple zeta, MP2's correlation extrapolated from triple and quadruple zeta (both by PySCF), and Psi4's DLPNO-CCSD(T) less its local MP2 in triple zeta, with its normal cut-offs, but for a tight one on pairs and looser ones on triples. The bases are jun-cc-pV(n+d)Z for H, B to F and Al to Cl, cc-pwCVnZ for the d block, and aug-cc-pwCVnZ less its highest diffuse shell for the heavier p block, with core potentials from Cu on. The d block's outer cores and the heavier p block's d shells are correlated, and other cores are frozen. On 14 small reactions of ours, the local approximation was 0.014 eV (0.6% of their mean size) from canonical CCSD(T) on average, and at most 0.04 eV (3%), and bound every complex a little too weakly.", "charges_and_bond_orders": "Charges, Wiberg's bond orders (both in intrinsic atomic orbitals) and frontier levels are ωB97M-V's in SMD. Atoms are numbered by their lines in that point's own structure, and angles are in degrees.", "free_energies": "A free energy adds to each method's energy the zero-point and thermal terms of a rigid rotor and harmonic oscillator, with Grimme's free-rotor entropy for soft modes, at 1 mol/L. Each state is the lowest arrangement that was found for it, with no symmetry number or entropy of conformers, so values are for one bond. Changes of conformer and of hydrogen bonds, the moves of protons away from an intermediate's centre or within the reactants' and products' complexes, and a metal's uptake of water are all taken to be fast.", "barriers_and_rates": "The barrier is the largest rise in free energy along the path, from the separate reactants, their complex, or any intermediate that is reached before that rise's top. B3LYP-D4, with estimated thermal terms, judges which minima off the path are so reached. But where such a minimum seemed deep enough to raise the barrier, and its way in lay within about 30 kJ/mol of that top, ωB97M-V at 25 °C settles it for all methods. Every method's barrier is along the path that is lowest by ωB97M-V, which needn't be its own lowest. Rates are Eyring's, with no tunnelling or recrossing. The continuum is that of pure water at 25 °C at every temperature, which is a rough stand-in for a hot or concentrated bath, and its own entropy is counted in the energy. Bringing molecules together costs a gas's entropy here, so a barrier from the separate reactants probably grows too fast with temperature, by roughly 15 kJ/mol in 100 K, and these rates give no reliable activation energy."}, "known_errors": "These calculations missed their check against measurements, in every method. On 31 measured rates of molecules in water, ωB97M-V's barriers are 13 kJ/mol (17%) off on average, which is over a hundredfold in rate. It orders 49 of 53 clearly different pairs of molecules' rates rightly, but its differences are about as far off as the measured ones are large. Against 19 etch rates of Si, Ge and their compounds, each taken as one site's barrier, it's 27 kJ/mol (30%) off, and orders only 16 of 21 clear pairs rightly, so it doesn't predict selectivities. Its 22 activation energies are 30 kJ/mol (51%) too low on average. No molecule tested an oxidation, fluoride's attack on Si, or any bond of Si or Ge but Si–O, and nothing tested HfO₂, ZrO₂, a low-k film or any III–V compound but AlN. For bonds of Ge, ωB97M-V rightly makes SiGe slower than Si in TMAH, but with a barrier 40 kJ/mol (46%) too high. That of Ge in H₂O₂ is 57 (83%) too high, which wrongly makes it slower than Si there, though it really etches far faster. In our own tests, three new searches in place of the one, with an earlier and less thorough way of following them up, moved 102 barriers by 4 kJ/mol (6%) on average, 13 of them by over 10, and by at most 26. Converging and vibrating the structures again in a triple-zeta basis on every atom moved 21 smaller cases' barriers by 1.2 kJ/mol (1.4%) on average, and by at most 4. The forces leave out the grid's response. Adding it, on a finer grid, moved 34 structures' free energies by 0.3 kJ/mol on average (0.4% of a typical barrier), and by at most 3.", "separate_reactants": {"about": "The zero of every level is the cluster alone at 1 mol/L, and the etchant together with its waters at 1 mol/L, each in the continuum. The etchant's waters are arranged as in a further search, for forms with fewer hydrogen bonds, whose softer vibrations lower the free energy. ", "cluster": {"centre": "Si2", "centre's_charge": 0.64, "centre's_neighbours": [{"atoms": "Si2–Ge5", "group": "GeH₃, which leaves", "length_ang": 2.399, "bond_order": 0.94, "charge": 0.19}, {"atoms": "Si2–O1", "group": "OH", "length_ang": 1.68, "bond_order": 0.74, "charge": -0.9, "hydrogen_bonds_accepted": 0, "angle_from_the_leaving_atom": 111}, {"atoms": "Si2–Ge3", "group": "GeH₃", "length_ang": 2.399, "bond_order": 0.94, "charge": 0.19, "angle_from_the_leaving_atom": 109}, {"atoms": "Si2–Ge4", "group": "GeH₃", "length_ang": 2.391, "bond_order": 0.97, "charge": 0.22, "angle_from_the_leaving_atom": 110}], "highest_filled_eV": -9.041, "lowest_empty_eV": 0.87}, "etchant_with_its_waters": {"molecules": "HF₂⁻ + 3 H₂O", "highest_filled_eV": -11.33, "imaginary_modes_counted_as_real_per_cm": ["52i"]}}, "mechanism": "associative: the centre takes a new group, and the bond breaks afterwards", "lowest_path_found": [{"point": "the reactants' complex", "molecules": "Ge₃SiH₁₀O + HF₂⁻ + 3 H₂O", "free_energy_at_25_C_kJ_per_mol": {"ωB97M-V": 29.0, "PBE0-D3(BJ)": 25.0, "r²SCAN-D4": 20.5, "LC-ωPBE-D3(BJ)": 33.0, "ωB97M-V in C-PCM": 27.7}, "energy_without_thermal_terms_by_ωB97M-V_kJ_per_mol": -46.8, "centre": "Si2", "centre's_charge": 0.63, "centre's_neighbours": [{"atoms": "Si2–Ge5", "group": "GeH₃, which leaves", "length_ang": 2.398, "bond_order": 0.95, "charge": 0.2}, {"atoms": "Si2–O1", "group": "OH", "length_ang": 1.67, "bond_order": 0.75, "charge": -0.89, "hydrogen_bonds_accepted": 1, "angle_from_the_leaving_atom": 111}, {"atoms": "Si2–Ge3", "group": "GeH₃", "length_ang": 2.39, "bond_order": 0.97, "charge": 0.22, "angle_from_the_leaving_atom": 110}, {"atoms": "Si2–Ge4", "group": "GeH₃", "length_ang": 2.4, "bond_order": 0.94, "charge": 0.18, "angle_from_the_leaving_atom": 109}]}, {"point": "saddle 1", "what": "Between the two ends of its descents, Si2–F7 forms, H21 moves from F7 to O9 and H25 moves from O9 to F6.", "unstable_mode_per_cm": "134i", "that_mode_mostly_changes": ["Si2–F7", "O9–H25", "F7–H21", "F6–H25"], "free_energy_at_25_C_kJ_per_mol": {"ωB97M-V": 63.9, "PBE0-D3(BJ)": 65.0, "r²SCAN-D4": 52.5, "ωB97M-V in C-PCM": 54.4}, "energy_without_thermal_terms_by_ωB97M-V_kJ_per_mol": -11.6, "centre": "Si2", "centre's_charge": 0.76, "centre's_neighbours": [{"atoms": "Si2–Ge5", "group": "GeH₃, which leaves", "length_ang": 2.445, "bond_order": 0.85, "charge": 0.08}, {"atoms": "Si2–O1", "group": "OH", "length_ang": 1.685, "bond_order": 0.72, "charge": -0.88, "hydrogen_bonds_accepted": 1, "angle_from_the_leaving_atom": 95}, {"atoms": "Si2–Ge3", "group": "GeH₃", "length_ang": 2.392, "bond_order": 0.94, "charge": 0.2, "angle_from_the_leaving_atom": 101}, {"atoms": "Si2–Ge4", "group": "GeH₃", "length_ang": 2.399, "bond_order": 0.92, "charge": 0.19, "angle_from_the_leaving_atom": 100}, {"atoms": "Si2–F7", "group": "F", "length_ang": 2.17, "bond_order": 0.19, "charge": -0.68, "hydrogen_bonds_accepted": 1, "angle_from_the_leaving_atom": 178}], "other_changing_bonds": [{"atoms": "F6–H25", "length_ang": 1.148, "bond_order": 0.4}, {"atoms": "F7–H21", "length_ang": 1.476, "bond_order": 0.18}, {"atoms": "O9–H21", "length_ang": 1.024, "bond_order": 0.66}, {"atoms": "O9–H25", "length_ang": 1.201, "bond_order": 0.43}]}, {"point": "intermediate 1", "what": "an adduct", "molecules": "Ge₃SiH₁₀OF⁻ + HF + 3 H₂O", "free_energy_at_25_C_kJ_per_mol": {"ωB97M-V": 51.7, "PBE0-D3(BJ)": 58.3, "r²SCAN-D4": 50.2, "LC-ωPBE-D3(BJ)": 60.1, "ωB97M-V in C-PCM": 37.3}, "energy_without_thermal_terms_by_ωB97M-V_kJ_per_mol": -24.5, "centre": "Si2", "centre's_charge": 0.73, "centre's_neighbours": [{"atoms": "Si2–Ge5", "group": "GeH₃, which leaves", "length_ang": 2.4, "bond_order": 0.94, "charge": 0.18}, {"atoms": "Si2–O1", "group": "OH", "length_ang": 1.876, "bond_order": 0.45, "charge": -0.82, "hydrogen_bonds_accepted": 2, "angle_from_the_leaving_atom": 94}, {"atoms": "Si2–Ge3", "group": "GeH₃", "length_ang": 2.4, "bond_order": 0.93, "charge": 0.18, "angle_from_the_leaving_atom": 119}, {"atoms": "Si2–Ge4", "group": "GeH₃", "length_ang": 2.397, "bond_order": 0.94, "charge": 0.19, "angle_from_the_leaving_atom": 119}, {"atoms": "Si2–F6", "group": "F", "length_ang": 1.818, "bond_order": 0.38, "charge": -0.68, "hydrogen_bonds_accepted": 0, "angle_from_the_leaving_atom": 88}]}, {"point": "saddle 2", "what": "Between the two ends of its descents, Si2–Ge5 breaks.", "unstable_mode_per_cm": "46i", "that_mode_mostly_changes": ["Si2–Ge5"], "free_energy_at_25_C_kJ_per_mol": {"ωB97M-V": 62.5, "PBE0-D3(BJ)": 68.6, "r²SCAN-D4": 60.4, "LC-ωPBE-D3(BJ)": 89.2, "ωB97M-V in C-PCM": 56.2}, "energy_without_thermal_terms_by_ωB97M-V_kJ_per_mol": -12.9, "centre": "Si2", "centre's_charge": 1.16, "centre's_neighbours": [{"atoms": "Si2–Ge5", "group": "GeH₃, which leaves", "length_ang": 3.543, "bond_order": 0.1, "charge": -0.38}, {"atoms": "Si2–O1", "group": "OH", "length_ang": 1.67, "bond_order": 0.71, "charge": -0.88, "hydrogen_bonds_accepted": 1, "angle_from_the_leaving_atom": 71}, {"atoms": "Si2–Ge3", "group": "GeH₃", "length_ang": 2.403, "bond_order": 0.92, "charge": 0.16, "angle_from_the_leaving_atom": 78}, {"atoms": "Si2–Ge4", "group": "GeH₃", "length_ang": 2.398, "bond_order": 0.93, "charge": 0.18, "angle_from_the_leaving_atom": 80}, {"atoms": "Si2–F7", "group": "F", "length_ang": 1.645, "bond_order": 0.59, "charge": -0.6, "hydrogen_bonds_accepted": 0, "angle_from_the_leaving_atom": 170}]}, {"point": "intermediate 2", "what": "an intermediate with the bond broken and a new group on the centre", "molecules": "Ge₂SiH₇OF + GeH₃⁻ + HF + 3 H₂O", "free_energy_at_25_C_kJ_per_mol": {"ωB97M-V": 48.7, "PBE0-D3(BJ)": 55.6, "r²SCAN-D4": 41.9, "LC-ωPBE-D3(BJ)": 69.1, "ωB97M-V in C-PCM": 44.6}, "energy_without_thermal_terms_by_ωB97M-V_kJ_per_mol": -22.1, "centre": "Si2", "centre's_charge": 1.17, "centre's_neighbours": [{"atoms": "Si2–Ge5", "group": "GeH₃, which leaves", "length_ang": 4.295, "bond_order": 0, "charge": -0.13}, {"atoms": "Si2–O1", "group": "OH", "length_ang": 1.643, "bond_order": 0.8, "charge": -0.9, "hydrogen_bonds_accepted": 1, "angle_from_the_leaving_atom": 75}, {"atoms": "Si2–Ge3", "group": "GeH₃", "length_ang": 2.398, "bond_order": 0.94, "charge": 0.18, "angle_from_the_leaving_atom": 74}, {"atoms": "Si2–Ge4", "group": "GeH₃", "length_ang": 2.404, "bond_order": 0.92, "charge": 0.17, "angle_from_the_leaving_atom": 75}, {"atoms": "Si2–F6", "group": "F", "length_ang": 1.649, "bond_order": 0.58, "charge": -0.6, "hydrogen_bonds_accepted": 0, "angle_from_the_leaving_atom": 179}], "imaginary_modes_counted_as_real_per_cm": ["588i"]}, {"point": "saddle 3", "what": "Between the two ends of its descents, H21 moves from O1 to O10.", "unstable_mode_per_cm": "679i", "that_mode_mostly_changes": ["O1–H21", "O10–H21"], "free_energy_at_25_C_kJ_per_mol": {"ωB97M-V": 68.9, "PBE0-D3(BJ)": 70.7, "r²SCAN-D4": 57.4, "LC-ωPBE-D3(BJ)": 91.4, "ωB97M-V in C-PCM": 61.9}, "energy_without_thermal_terms_by_ωB97M-V_kJ_per_mol": 8.8, "note": "By ωB97M-V, with the thermal terms, it lies under a neighbouring minimum, and so is no barrier from that side.", "centre": "Si2", "centre's_charge": 1.17, "centre's_neighbours": [{"atoms": "Si2–Ge5", "group": "GeH₃, which leaves", "length_ang": 4.495, "bond_order": 0, "charge": -0.39}, {"atoms": "Si2–O1", "group": "O", "length_ang": 1.634, "bond_order": 0.82, "charge": -0.91, "hydrogen_bonds_accepted": 3, "angle_from_the_leaving_atom": 81}, {"atoms": "Si2–Ge3", "group": "GeH₃", "length_ang": 2.396, "bond_order": 0.93, "charge": 0.18, "angle_from_the_leaving_atom": 168}, {"atoms": "Si2–Ge4", "group": "GeH₃", "length_ang": 2.4, "bond_order": 0.92, "charge": 0.16, "angle_from_the_leaving_atom": 67}, {"atoms": "Si2–F6", "group": "F", "length_ang": 1.642, "bond_order": 0.59, "charge": -0.59, "hydrogen_bonds_accepted": 0, "angle_from_the_leaving_atom": 62}], "other_changing_bonds": [{"atoms": "O1–H21", "length_ang": 1.218, "bond_order": 0.41}, {"atoms": "O10–H21", "length_ang": 1.201, "bond_order": 0.42}]}, {"point": "intermediate 3", "what": "an intermediate with the bond broken and a new group on the centre", "molecules": "Ge₂SiH₆OF⁻ + GeH₃⁻ + HF + H₃O⁺ + 2 H₂O", "free_energy_at_25_C_kJ_per_mol": {"ωB97M-V": 72.8, "PBE0-D3(BJ)": 72.1, "r²SCAN-D4": 58.1, "LC-ωPBE-D3(BJ)": 93.2, "ωB97M-V in C-PCM": 67.2}, "energy_without_thermal_terms_by_ωB97M-V_kJ_per_mol": 9.3, "centre": "Si2", "centre's_charge": 1.18, "centre's_neighbours": [{"atoms": "Si2–Ge5", "group": "GeH₃, which leaves", "length_ang": 4.521, "bond_order": 0, "charge": -0.35}, {"atoms": "Si2–O1", "group": "O", "length_ang": 1.618, "bond_order": 0.87, "charge": -0.96, "hydrogen_bonds_accepted": 3, "angle_from_the_leaving_atom": 80}, {"atoms": "Si2–Ge3", "group": "GeH₃", "length_ang": 2.4, "bond_order": 0.92, "charge": 0.16, "angle_from_the_leaving_atom": 165}, {"atoms": "Si2–Ge4", "group": "GeH₃", "length_ang": 2.403, "bond_order": 0.91, "charge": 0.15, "angle_from_the_leaving_atom": 69}, {"atoms": "Si2–F6", "group": "F", "length_ang": 1.646, "bond_order": 0.59, "charge": -0.59, "hydrogen_bonds_accepted": 0, "angle_from_the_leaving_atom": 61}], "imaginary_modes_counted_as_real_per_cm": ["29i"]}, {"point": "saddle 4", "what": "Between the two ends of its descents, H26 moves from O10 to Ge5.", "unstable_mode_per_cm": "799i", "that_mode_mostly_changes": ["O10–H26", "Ge5–H26"], "free_energy_at_25_C_kJ_per_mol": {"ωB97M-V": 75.8, "PBE0-D3(BJ)": 73.8, "r²SCAN-D4": 56.0, "LC-ωPBE-D3(BJ)": 94.7, "ωB97M-V in C-PCM": 67.9}, "energy_without_thermal_terms_by_ωB97M-V_kJ_per_mol": 18.0, "centre": "Si2", "centre's_charge": 1.19, "centre's_neighbours": [{"atoms": "Si2–Ge5", "group": "GeH₃, which leaves", "length_ang": 6.01, "bond_order": 0, "charge": -0.21}, {"atoms": "Si2–O1", "group": "O", "length_ang": 1.612, "bond_order": 0.89, "charge": -0.97, "hydrogen_bonds_accepted": 3, "angle_from_the_leaving_atom": 12}, {"atoms": "Si2–Ge3", "group": "GeH₃", "length_ang": 2.401, "bond_order": 0.91, "charge": 0.14, "angle_from_the_leaving_atom": 101}, {"atoms": "Si2–Ge4", "group": "GeH₃", "length_ang": 2.4, "bond_order": 0.91, "charge": 0.15, "angle_from_the_leaving_atom": 122}, {"atoms": "Si2–F6", "group": "F", "length_ang": 1.649, "bond_order": 0.58, "charge": -0.6, "hydrogen_bonds_accepted": 0, "angle_from_the_leaving_atom": 108}], "other_changing_bonds": [{"atoms": "Ge5–H26", "length_ang": 1.94, "bond_order": 0.45}, {"atoms": "O10–H26", "length_ang": 1.166, "bond_order": 0.46}], "other_imaginary_modes_counted_as_real_per_cm": ["11i"]}, {"point": "the products' complex", "molecules": "Ge₂SiH₇OF + GeH₄ + F⁻ + 3 H₂O", "free_energy_at_25_C_kJ_per_mol": {"ωB97M-V": -61.3, "PBE0-D3(BJ)": -40.6, "r²SCAN-D4": -55.9, "LC-ωPBE-D3(BJ)": -50.1, "ωB97M-V in C-PCM": -50.4}, "energy_without_thermal_terms_by_ωB97M-V_kJ_per_mol": -122.9, "centre": "Si2", "centre's_charge": 1.18, "centre's_neighbours": [{"atoms": "Si2–Ge5", "group": "GeH₄, which leaves", "length_ang": 4.187, "bond_order": 0, "charge": 0.39}, {"atoms": "Si2–O1", "group": "OH", "length_ang": 1.629, "bond_order": 0.83, "charge": -0.92, "hydrogen_bonds_accepted": 0}, {"atoms": "Si2–Ge3", "group": "GeH₃", "length_ang": 2.4, "bond_order": 0.92, "charge": 0.15}, {"atoms": "Si2–Ge4", "group": "GeH₃", "length_ang": 2.395, "bond_order": 0.93, "charge": 0.17}, {"atoms": "Si2–F6", "group": "F", "length_ang": 1.647, "bond_order": 0.58, "charge": -0.6, "hydrogen_bonds_accepted": 0}]}], "barrier": {"at_25_C_kJ_per_mol": {"ωB97M-V": 75.8, "PBE0-D3(BJ)": 73.8, "r²SCAN-D4": 60.4, "LC-ωPBE-D3(BJ)": 94.7, "ωB97M-V in C-PCM": 67.9}, "range_over_the_methods_kJ_per_mol": 34.3, "that_range_as_percent_of_ωB97M-V's_barrier": 45, "by_ωB97M-V_it_runs": "from the separate reactants to saddle 4", "its_parts_by_ωB97M-V_kJ_per_mol": {"energy_in_a_vacuum": -26.7, "the_continuum": 44.7, "zero_point_energy": -3.5, "thermal_enthalpy": -5.5, "minus_T_times_entropy": 66.8}, "the_same_rise_by_the_structures'_B3LYP-D4_kJ_per_mol": 76.8}, "rates": [{"celsius": 25, "barrier_by_ωB97M-V_kJ_per_mol": 75.8, "log10_of_the_rate_per_second_with_1_mol_per_L_of_etchant": {"ωB97M-V": -0.5, "PBE0-D3(BJ)": -0.1, "r²SCAN-D4": 2.2, "LC-ωPBE-D3(BJ)": -3.8, "ωB97M-V in C-PCM": 0.9}, "log10_of_the_dilute_rate_constant_from_the_separate_reactants_by_ωB97M-V_L_per_mol_s": -0.5}, {"celsius": 80, "barrier_by_ωB97M-V_kJ_per_mol": 87.8, "log10_of_the_rate_per_second_with_1_mol_per_L_of_etchant": {"ωB97M-V": -0.1, "PBE0-D3(BJ)": 0.2, "r²SCAN-D4": 2.1, "LC-ωPBE-D3(BJ)": -2.9, "ωB97M-V in C-PCM": 1.1}}], "net_reaction": {"about": "That bond's reaction with the neutral reagent, between separate molecules in the continuum with no explicit water, each at 1 mol/L but for water, which is pure. Against eight measured equilibria, ωB97M-V's net reactions are 28 kJ/mol (109%) too favourable for the four in which HF replaces a borate's OH, and 6 (47%) off on average for the rest. Against the NBS tables (Wagman et al., J. Phys. Chem. Ref. Data 11, Suppl. 2, 1982), ωB97M-V in SMD hydrates a lone HF 14 kJ/mol (43%) too weakly, and a water 4 kJ/mol (16%) too strongly, which by itself makes the side with HF too high.", "smiles": "F + O[Si]([GeH3])([GeH3])[GeH3] >> O[Si](F)([GeH3])[GeH3] + [GeH4]", "free_energy_at_25_C_kJ_per_mol": {"ωB97M-V": -120.1, "PBE0-D3(BJ)": -99.8, "r²SCAN-D4": -116.3, "LC-ωPBE-D3(BJ)": -108.9, "CCSD(T)": -113.2, "ωB97M-V in C-PCM": -119.8}, "energy_without_thermal_terms_by_ωB97M-V_kJ_per_mol": -111.7}, "other_saddles_or_held_points": {"about": "These are the structures' own B3LYP-D4 energies, with no thermal terms, above the reactants' complex. None is on the paths above.", "list": [{"between": ["intermediate 2", "an intermediate with the bond broken and a new group on the centre"], "is_a_saddle": true, "energy_kJ_per_mol": 66.5, "changing_bonds_ang": ["Si–F 2.34", "F–H 1.21", "O–H 1.14"]}, {"between": ["the products' complex", "intermediate 2"], "is_a_saddle": true, "energy_kJ_per_mol": 91.8, "changing_bonds_ang": ["Ge–H 3.37", "F–H 0.94"]}]}, "starts_in_the_search": 9279, "doubts": ["Some of these results are doubtful; see the notes after them."], "series": ["Si–GeH₃, with OH or GeH₃ on the centre, in which what changes is the number of GeH₃ groups on the centre", "Si(OH)–GeH₃, with SiH₃ or GeH₃ on the centre, in which what changes is the number of GeH₃ groups on the centre", "M(OH) with three M′H₃ groups, one of which leaves, in which what changes is the elements M and M′", "Si(GeH₃)₂(OH)–GeH₃ with each etchant"], "structures_ang": {"the separate cluster": ["O -1.601 1.310 -0.637", "Si -0.357 0.302 -0.127", "Ge -1.096 -1.977 -0.010", "Ge 0.245 1.088 2.049", "Ge 1.526 0.444 -1.608", "H -1.980 1.153 -1.516", "H -2.286 -2.132 0.962", "H -1.546 -2.491 -1.396", "H 0.051 -2.884 0.485", "H -0.954 1.015 3.019", "H 0.738 2.549 1.998", "H 1.381 0.213 2.617", "H 2.654 -0.492 -1.122", "H 1.140 0.020 -3.042", "H 2.087 1.881 -1.673"], "the reactants' complex": ["O 0.648 0.630 0.686", "Si 0.084 -0.845 1.227", "Ge -1.218 -0.384 3.178", "Ge -1.304 -1.925 -0.407", "Ge 1.904 -2.309 1.771", "F 2.172 0.757 -1.406", "F 0.880 0.174 -3.224", "O -1.032 2.584 -0.414", "O -1.617 1.152 -2.740", "O 1.506 3.447 -1.381", "H 1.263 0.645 -0.100", "H -0.363 0.270 4.285", "H -2.388 0.570 2.851", "H -1.810 -1.694 3.738", "H -1.812 -3.272 0.152", "H -2.541 -1.070 -0.764", "H -0.537 -2.216 -1.715", "H 1.366 -3.658 2.295", "H 2.781 -2.597 0.532", "H 2.812 -1.700 2.862", "H 1.487 0.430 -2.390", "H -0.528 1.907 0.087", "H -1.304 2.107 -1.232", "H -2.164 0.399 -2.467", "H -0.739 0.760 -2.943", "H 1.865 2.536 -1.422", "H 0.590 3.301 -1.059"], "saddle 1": ["O -0.010 0.487 1.102", "Si 0.875 -0.616 0.187", "Ge 2.858 0.202 -0.871", "Ge -0.269 -2.424 -0.899", "Ge 1.808 -1.814 2.103", "F -2.521 3.240 -1.032", "F -0.002 0.418 -1.508", "O -2.704 -0.055 1.203", "O -2.444 0.909 -1.309", "O -0.226 3.101 0.349", "H -0.121 1.398 0.724", "H 2.982 -0.267 -2.339", "H 2.854 1.751 -0.890", "H 4.164 -0.229 -0.155", "H -1.798 -2.191 -0.942", "H 0.196 -2.614 -2.363", "H -0.053 -3.788 -0.191", "H 2.691 -0.952 3.055", "H 0.748 -2.466 3.042", "H 2.728 -2.997 1.680", "H -1.450 0.695 -1.428", "H -1.728 0.068 1.304", "H -2.837 -1.015 1.219", "H -2.673 0.513 -0.424", "H -2.512 2.101 -1.179", "H -1.052 3.242 -0.173", "H 0.495 3.302 -0.266"], "intermediate 1": ["O -0.426 0.236 0.440", "Si 1.445 0.365 0.380", "Ge 1.717 -0.718 2.505", "Ge 1.297 2.752 0.212", "Ge 1.628 -0.941 -1.625", "F 3.252 0.560 0.328", "F -1.595 1.346 2.209", "O -1.448 -2.310 0.266", "O -1.729 0.982 -1.819", "O -2.806 -1.539 -1.998", "H -0.762 -0.695 0.442", "H 0.422 -1.355 3.070", "H 2.776 -1.849 2.446", "H 2.226 0.266 3.591", "H 2.049 3.262 -1.044", "H 1.981 3.449 1.415", "H -0.139 3.326 0.128", "H 2.553 -2.168 -1.414", "H 2.289 -0.120 -2.763", "H 0.298 -1.488 -2.197", "H -1.082 0.865 1.442", "H -2.008 -2.120 -0.527", "H -2.075 -2.498 0.981", "H -2.350 1.690 -1.597", "H -1.238 0.795 -0.976", "H -3.770 -1.499 -1.905", "H -2.505 -0.595 -1.990"], "saddle 2": ["O -1.595 -1.188 0.289", "Si -0.591 -1.681 -0.951", "Ge 0.992 -0.031 -1.690", "Ge 0.288 -3.888 -0.623", "Ge 1.333 -1.144 1.975", "F -1.945 2.632 -1.567", "F -1.691 -1.791 -2.169", "O -2.393 1.433 0.449", "O 0.356 3.736 -0.491", "O -0.310 2.387 1.856", "H -1.053 -1.173 1.114", "H 1.332 0.996 -0.597", "H 2.296 -0.742 -2.107", "H 0.448 0.728 -2.921", "H -0.004 -4.776 -1.857", "H 1.814 -3.839 -0.423", "H -0.354 -4.557 0.609", "H 1.474 0.369 2.502", "H 1.772 -1.809 3.361", "H 2.792 -1.175 1.328", "H 1.115 3.283 -0.889", "H -1.665 1.752 1.055", "H -2.206 0.471 0.331", "H -0.419 3.391 -0.986", "H -2.164 2.078 -0.702", "H 0.320 1.660 2.024", "H 0.057 2.878 1.082"], "saddle 3": ["O -0.237 -1.222 -0.444", "Si -1.486 -0.416 0.236", "Ge -3.479 -0.823 -1.029", "Ge -0.951 1.911 0.475", "Ge 1.662 0.322 3.359", "F -1.739 -1.032 1.737", "F -0.439 -3.349 -1.629", "O 2.870 0.897 -1.314", "O 0.636 0.238 -2.756", "O 2.032 -0.998 0.363", "H -0.366 -2.480 -1.140", "H -3.270 -0.352 -2.483", "H -3.838 -2.324 -1.049", "H -4.671 -0.043 -0.438", "H -1.840 2.585 1.540", "H -1.217 2.611 -0.876", "H 0.527 2.130 0.848", "H 2.114 -0.174 4.813", "H 2.157 1.829 3.568", "H 0.149 0.624 3.779", "H 0.900 -1.111 -0.022", "H 2.116 0.750 -1.939", "H 3.667 0.670 -1.816", "H 0.011 0.972 -2.859", "H 0.262 -0.307 -2.031", "H 2.442 -0.281 -0.205", "H 1.987 -0.627 1.311"], "intermediate 3": ["O -0.194 -1.357 0.247", "Si -1.403 -0.302 0.458", "Ge -3.505 -1.252 -0.202", "Ge -0.929 1.773 -0.656", "Ge 1.927 1.928 2.549", "F -1.548 0.035 2.063", "F -0.376 -3.721 0.639", "O 2.619 0.223 -1.793", "O 0.571 -1.447 -2.435", "O 2.184 -0.625 0.627", "H -0.308 -2.711 0.477", "H -3.453 -1.656 -1.691", "H -3.844 -2.514 0.622", "H -4.660 -0.242 -0.028", "H -1.248 1.617 -2.160", "H 0.550 2.190 -0.529", "H -1.807 2.920 -0.112", "H 2.556 3.312 2.065", "H 0.450 2.490 2.754", "H 2.375 2.074 4.073", "H 1.192 -0.949 0.506", "H 2.306 1.141 -1.839", "H 1.878 -0.317 -2.174", "H -0.156 -1.078 -2.960", "H 0.228 -1.474 -1.510", "H 2.443 -0.247 -0.285", "H 2.150 0.189 1.293"], "saddle 4": ["O -0.684 -0.044 0.777", "Si -2.102 0.167 0.040", "Ge -1.847 1.539 -1.915", "Ge -3.168 -1.936 -0.406", "Ge 3.417 0.498 2.397", "F -3.120 0.992 1.041", "F -0.305 -1.265 2.807", "O 1.945 0.722 -1.911", "O 0.998 -1.591 -0.812", "O 1.242 1.630 0.490", "H -0.483 -0.747 1.935", "H -1.151 2.877 -1.584", "H -0.987 0.809 -2.969", "H -3.211 1.859 -2.565", "H -4.542 -1.761 -1.088", "H -3.378 -2.751 0.889", "H -2.277 -2.772 -1.351", "H 4.850 1.162 2.493", "H 3.108 0.402 3.946", "H 3.876 -0.998 2.163", "H 0.444 1.003 0.642", "H 1.620 -0.181 -1.668", "H 1.312 1.044 -2.573", "H 0.432 -2.180 -1.334", "H 0.379 -1.111 -0.212", "H 2.072 1.234 1.207", "H 1.557 1.399 -0.438"], "the products' complex": ["O 0.003 -1.277 -0.131", "Si -0.101 -1.068 1.481", "Ge -1.041 1.033 2.160", "Ge 2.035 -1.545 2.455", "Ge 2.615 0.779 -1.116", "F -1.136 -2.204 2.075", "F -1.685 -0.227 -1.674", "O -3.801 -0.832 -0.204", "O -1.013 2.323 -1.376", "O -0.587 -0.670 -4.040", "H -1.009 -0.508 -3.159", "H -0.142 2.205 1.721", "H -2.455 1.259 1.587", "H -1.141 1.060 3.701", "H 2.924 -0.287 2.438", "H 2.761 -2.667 1.684", "H 1.863 -1.992 3.922", "H 1.765 1.453 -0.028", "H 3.784 1.710 -1.495", "H 1.755 0.517 -2.363", "H -0.676 -0.859 -0.754", "H -3.025 -0.597 -0.772", "H -3.652 -0.336 0.614", "H -1.270 1.374 -1.482", "H -0.282 2.302 -0.740", "H 3.179 -0.549 -0.586", "H 0.334 -0.397 -3.916"]}, "notes_on_the_results": {"doubts": ["For intermediate 2: a further imaginary mode of 588i cm⁻¹ remained, though it was pushed along that mode and relaxed again."]}, "run_times": ["search by a learned potential (OrbMol-v2) plus a model of solvation (27 atoms): 655 s on 32 vCPUs (AMD EPYC).", "convergence of saddles, with the descents to their ends, by B3LYP-D4 in C-PCM water, in PySCF, 7 runs (27 atoms): 343 to 1,572 s each on 16 vCPUs (AMD EPYC, Intel Xeon).", "relaxation of the lowest candidates by B3LYP-D4 in C-PCM water, in PySCF, 6 runs (27 atoms): 418 to 617 s each on 16 vCPUs (AMD EPYC).", "vibrations by B3LYP-D4 in C-PCM water, in PySCF, 9 runs (27 atoms): 593 to 964 s each on 32 vCPUs (AMD EPYC, Intel Xeon).", "search by a learned potential (OrbMol-v2) plus a model of solvation, 3 runs (12 to 15 atoms): 23 to 333 s each on 16 vCPUs (AMD EPYC).", "relaxation of the lowest candidates by B3LYP-D4 in C-PCM water, in PySCF (15 atoms): 36 s on 8 vCPUs (AMD EPYC).", "vibrations by B3LYP-D4 in C-PCM water, in PySCF, 2 runs (12 to 15 atoms): 107 to 199 s each on 16 vCPUs (AMD EPYC, Intel Xeon).", "relaxation of the lowest candidates by B3LYP-D4 in C-PCM water, in PySCF, 4 runs (2 to 12 atoms): 12 to 159 s each on 4 vCPUs (AMD EPYC).", "vibrations by B3LYP-D4 in C-PCM water, in PySCF, 3 runs (2 to 12 atoms): 7 to 189 s each on 4 vCPUs (AMD EPYC).", "search by a learned potential (OrbMol-v2) plus a model of solvation, 2 runs (2 to 5 atoms): 11 to 15 s each on 4 vCPUs (AMD EPYC).", "def2-TZVPD single points in PySCF, in four functionals in SMD water, and in ωB97M-V also in C-PCM and a vacuum, 9 runs (27 atoms): 490 to 698 s each on 8 vCPUs (AMD EPYC, Intel Xeon).", "def2-TZVPD single points in PySCF, in four functionals in SMD water, and in ωB97M-V also in C-PCM and a vacuum, 5 runs (2 to 15 atoms): 11 to 213 s each on 4 vCPUs (AMD EPYC, Intel Xeon)."]}